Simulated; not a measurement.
{"formula": "BaNiAuP", "space_group": "P4/nmm", "property": "Bader charges", "method": {"name": "r²SCAN, with Bader's analysis of the density", "program": "our DFT code", "known_error": "In our tests on over 100 crystals, our DFT code's and VASP's mean charges of an element differed by 0.01 e in the median, and by about 0.3 e at most, in perchlorates, where our DFT code's match a calculation with all the electrons."}, "notes": ["A Bader charge is not an oxidation state: in a salt it's usually smaller, and in an alloy it also counts how the atoms share the space.", "Our own script averages the atoms' charges, and gives any maximum of the density on a bond between two like atoms of a non-metal or metalloid to those atoms.", "Electrons between the atoms, as in an electride, count as an atom's unless the density has a maximum there.", "The values leave out spin–orbit coupling."], "values": {"mean_charges_e": {"Ba": 1.27, "Ni": 0.11, "Au": -0.47, "P": -0.9}, "mean_basin_volumes_Å3": {"Ba": 26.2, "Ni": 12.1, "Au": 26.5, "P": 22.0}}, "structure": {"origin_choice": 2, "cell": {"a": 3.915, "c": 11.325}, "sites": [["Ba", "2c", 0.25, 0.25, 0.2514], ["Ni", "2a", 0.75, 0.25, 0], ["Au", "2b", 0.75, 0.25, 0.5], ["P", "2c", 0.25, 0.25, 0.9016]], "relaxed_in": "r²SCAN", "starting_structure": "a calculated one from the Alexandria database"}, "ground_state": {"method": "r²SCAN", "program": "our DFT code", "energy_above_hull_meV_per_atom": 84, "magnetic_order": "none"}, "run_times": {"this_property": ["Our DFT code, r²SCAN single point with Bader charges (8 atoms, 486 k-points): 21 s on 4 vCPUs (AMD EPYC)."]}}